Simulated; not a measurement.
{"material": "amorphous Si₉₃Ca₇ oxynitride with 18% N", "nominal_atomic_percent": {"Ca": 2.53, "N": 11.5, "O": 52.4, "Si": 33.57}, "how_its_cells_were_made": "The learned potential PET-MAD-S 1.6 cooled 6 melts of about 104 atoms (starting temperature 3700 to 4400 K) at 82 to 98 K/ps, with its pressure corrected to DFT's, to 45% of their starting temperature, and then to 300 K in a few ps. VASP, in r²SCAN+rVV10 without spin, then relaxed each glass's atoms and volume at 0 K. Springs kept the hot anions from pairing. So fast a quench leaves more disorder than a real glass has, and the composition may really crystallise or unmix.", "cell": "Number 6 of 6. One cell's values scatter about the glass's.", "atoms_in_the_cell": {"Ca": 3, "N": 12, "O": 55, "Si": 35}, "structure": {"method": "A learned potential's quench, last relaxed in r²SCAN+rVV10 by our DFT code.", "cubic_cell_side_angstrom": 11.297, "positions_angstrom": {"Ca": [[9.39, 2.03, 11.25], [10.4, 5.37, 6.36], [6.81, 7.84, 10.13]], "N": [[7.37, 7.66, 1.08], [4.99, 8.41, 2.4], [10.47, 11.17, 0.45], [4.85, 8.88, 10.87], [3.56, 4.29, 8.88], [7.59, 6.04, 8.8], [10.61, 3.92, 10.68], [6.65, 7.86, 6.64], [6.79, 6.66, 3.77], [8.58, 0.84, 7.34], [7.66, 3.29, 9.99], [7.87, 5.81, 5.9]], "O": [[6.46, 10.38, 7.67], [2.52, 7.36, 11.11], [2.5, 10.98, 7.79], [2.25, 2.18, 7.41], [11.07, 3.88, 3.79], [6.09, 0.96, 5.93], [0.28, 8.85, 10.48], [5.39, 10.98, 1.21], [3.95, 2.51, 5.06], [9.86, 4.93, 1.64], [3.18, 6.4, 2.51], [2.55, 8.89, 3.55], [10.06, 6.36, 3.89], [3.03, 6.39, 7.25], [5.53, 5.83, 1.55], [4.16, 3.99, 2.85], [9.05, 9.04, 10.92], [0.94, 8.42, 1.62], [2.07, 0.62, 5.35], [1.66, 8.91, 6.54], [5.07, 2.62, 10.6], [0.95, 10.88, 2.65], [0.78, 4.01, 8.31], [2.38, 2.63, 10.12], [7.61, 1.36, 1.74], [3.03, 10.02, 1.29], [7.03, 0.79, 10.62], [5.57, 9.79, 5.19], [10.69, 7.4, 6.78], [10.46, 1.91, 9.06], [1.04, 4.16, 1.56], [3.58, 4.56, 0.38], [11.22, 8.65, 4.5], [7.87, 10.35, 1.5], [8.61, 8.44, 4.7], [9.72, 0.13, 3.13], [2.62, 8.71, 9.08], [2.03, 2.24, 3.32], [0.18, 6.37, 0.2], [9.66, 8.59, 2.32], [11.1, 1.92, 1.99], [6.11, 1.63, 8.35], [5.46, 5.45, 7.29], [5.96, 4.13, 4.71], [4.52, 6.81, 9.37], [4.24, 9.02, 7.23], [3.31, 4.85, 5.19], [1.37, 6.62, 5.3], [8.42, 4.3, 3.74], [7.04, 11.28, 3.81], [3.97, 7.3, 4.86], [0.07, 0.58, 7.06], [10.17, 10.63, 9.09], [9.55, 4.27, 8.23], [4.29, 0.4, 3.87]], "Si": [[1.83, 9.59, 2.28], [0.55, 7.96, 5.87], [10.95, 0.27, 1.97], [4.57, 9.52, 1.08], [11.15, 4.85, 0.61], [10.03, 0.61, 8.05], [10.4, 9.99, 10.56], [5.73, 9.29, 6.72], [3.69, 7.77, 3.32], [6.44, 2.17, 9.82], [9.86, 4.87, 3.23], [0.98, 7.76, 0.15], [7.46, 7.42, 5.18], [8.19, 4.55, 9.12], [4.15, 5.72, 8.21], [7.2, 5.11, 4.46], [6.79, 0.25, 0.79], [6.96, 0.64, 7.32], [4.06, 5.22, 1.79], [0.75, 3.03, 2.71], [1.66, 0.74, 6.92], [9.92, 8.02, 3.82], [3.74, 3.54, 10.45], [2.93, 6.33, 5.64], [3.64, 8.02, 10.13], [8.18, 0.19, 2.77], [2.74, 9.39, 7.65], [4.38, 3.91, 4.45], [5.67, 0.03, 4.69], [6.89, 6.25, 7.28], [6.23, 7.18, 2.19], [10.75, 3.51, 9.12], [2.22, 3.25, 8.59], [8.54, 8.77, 1.15], [3.04, 1.4, 4.34]]}}, "density": {"method": "The volume that VASP's r²SCAN+rVV10 gave after the learned potential's quench.", "known_error": "It was 4% from the measured density (root mean square) in 45 oxide glasses and dense films.", "g_per_cm3": 2.48}, "thermal_conductivity": {"method": "Calculated by the harmonic theory of Allen and Feldman, in r²SCAN+rVV10 without spin, by our plane-wave PAW DFT code. That relaxed the cell's atoms again at its volume, to 0.003 eV/Å, and found its force constants by perturbation theory, at 500 eV and Γ. They were interpolated to 4×4×4 wavevectors, with the long-ranged forces of the Born charges. A mode's diffusivity sums its couplings to the others by the heat flux, and we gave that sum's delta function a Gaussian's standard deviation of 1.5 meV, which is four spacings of the lower half of the modes. The modes have Bose–Einstein statistics, and the structure is frozen at every temperature. Anharmonicity, the long free paths of sound waves, any electrons' heat and a film's interfaces are left out.", "known_error": "It usually reads low, and it failed its check on films. For about 55 bulk oxide glasses at room temperature, it gave a median 0.8 of the measured value, and 0.65 to 1.1 for eight in ten. About a quarter of those were measured as diffusivities, which we multiplied by our own heat capacities. For 19 oxide and nitride films the median was 0.8 too, but that range was 0.5 to 1.6, and it predicted the changes between one laboratory's films no better than assuming none. In–Zn and In–Ga–Zn oxides read 0.45 to 0.75, and no oxide of Hf or Zr could be checked. Other temperatures are nearly unchecked, and the cold values can be much lower still, as Si₃N₄'s was at 100 K.", "at_300_k_w_per_m_k": 0.985, "along_x_y_and_z_at_300_k_w_per_m_k": [1.1, 0.924, 0.933], "by_temperature_w_per_m_k": {"100 K": 0.467, "150 K": 0.666, "200 K": 0.806, "250 K": 0.908, "300 K": 0.985, "400 K": 1.09, "500 K": 1.16, "600 K": 1.2}}, "dielectric_response": {"method": "Perturbation theory in r²SCAN+rVV10 by our DFT code, on a shifted 2×2×2 mesh, with the ions' part from the harmonic modes at Γ. One soft mode can dominate that part in a cell.", "known_error": "These weren't themselves checked against measurements. In 356 oxide cells both constants were a median 2% above those of a method in VASP, whose static constant erred by about 25% against measured oxides. That one was 1.6 to 1.8 times too high for five of nine films with much La or Zr, and only 0.4 to 0.6 of the four highest measured constants, those of Nb₂O₅, SrTa₂O₆, LaLuO₃ and a bismuth borate.", "electronic_dielectric_constant": 2.53, "static_dielectric_constant": 5.19, "mean_born_charges_e": {"Ca": 2.26, "N": -2.03, "O": -1.7, "Si": 3.18}}, "run_times": ["r²SCAN+rVV10 relaxation, perturbation theory with a field and Allen–Feldman sums in our DFT code (105 atoms): 496 s on 16 vCPUs (AMD EPYC)."]}